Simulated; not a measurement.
{"formula": "CsMg4BiSb2", "space_group": "P4/mmm", "property": "band gap", "method": {"name": "HSE06, without phonons or spin–orbit coupling, but for the values that name the coupling", "program": "dft", "known_error": "In our tests on 56 compounds of Tl, Pb or Bi, HSE06 without spin–orbit coupling missed the measured gap by 0.5 eV on average, and was usually too wide."}, "notes": ["HSE06's band edges were sought on its k-mesh, at points where the ground state's bands lie at or near their edges, and where its own levels pointed to a narrower gap. So a place that symmetry doesn't fix is usually taken from those bands, and is only rough.", "The change that spin–orbit coupling makes to the gap is from HSE06 made self-consistent with it.", "In our tests on 16 gaps under 4 eV, HSE06 with the coupling was 0.2 eV narrower than measured on average, and it can be 1 eV narrower in an ionic crystal.", "Coordinates of k are in the reciprocal axes of the conventional cell."], "structure": {"cell": {"a": 4.75, "c": 11.461}, "sites": [["Cs", "1a", 0, 0, 0], ["Mg", "4i", 0, 0.5, 0.337], ["Bi", "1b", 0, 0, 0.5], ["Sb", "2h", 0.5, 0.5, 0.2042]], "relaxed_in": "r²SCAN+rVV10", "starting_structure": "a calculated one from the Alexandria database"}, "values": {"band_gap_eV": 1.17, "gap_type": "indirect", "valence_top_at": "near k = (0.08, 0.08, 0)", "conduction_bottom_at": "M", "least_direct_gap_eV": 1.57, "least_direct_gap_at": "Γ", "band_gap_with_spin_orbit_eV": 0.88, "least_direct_gap_with_spin_orbit_eV": 1.25}, "ground_state": {"method": "r²SCAN+rVV10", "program": "dft", "energy_above_hull_meV_per_atom": 16, "band_gap_eV": 0.97, "band_gap_with_spin_orbit_eV": 0.72, "magnetic_order": "none"}, "run_times": {"this_property": ["HSE06 single point with band energies, 2 runs (8 atoms): 11 s (16 k-points, bands at 1 k-point) and 28 s (64 k-points, bands at 2 k-points) on 16 vCPUs (Intel Xeon).", "HSE06+SOC single point with band energies (8 atoms, 16 k-points, bands at 1 k-point): 87 s on 16 vCPUs (Intel Xeon).", "Together these used 34 vCPU-minutes."]}}